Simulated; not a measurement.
{"formula": "Zr6CO2N3", "space_group": "C2/m", "property": "electric field gradients and quadrupole couplings", "method": {"name": "r²SCAN", "program": "dft", "known_error": "In our tests on 74 crystals, 83 quadrupole couplings of various elements lay typically 10% from the measured ones, and within 25% four times in five, though small ones can be far off."}, "notes": ["The gradients are for atoms at rest. Vzz is the tensor's principal value of largest size. A coupling is the size of eQVzz/h, for the isotope's tabulated quadrupole moment Q (Stone, IAEA, INDC(NDS)-0833, 2021). A site's number counts its element's sites in the structure's order."], "caution": "Some of these results are doubtful; see the notes after them.", "structure": {"cell": {"a": 5.653, "b": 9.823, "c": 5.63, "beta": 109.5}, "sites": [["Zr", "4i", 0.2348, 0, 0.7408], ["Zr", "8j", 0.2464, 0.1591, 0.2626], ["C", "2a", 0, 0, 0], ["O", "4g", 0, 0.3307, 0], ["N", "2d", 0, 0.5, 0.5], ["N", "4h", 0, 0.1697, 0.5]], "relaxed_in": "r²SCAN", "starting_structure": "a calculated one from the Alexandria database"}, "values": {"sites": {"Zr1": {"Vzz_1e21_V_per_m2": -9.85, "asymmetry": 0.11, "isotope": "91Zr", "quadrupole_coupling_size_MHz": 41.9, "highest_NQR_line_MHz": 12.6}, "Zr2": {"Vzz_1e21_V_per_m2": -9.17, "asymmetry": 0.13, "isotope": "91Zr", "quadrupole_coupling_size_MHz": 39.0, "highest_NQR_line_MHz": 11.7}, "C": {"Vzz_1e21_V_per_m2": -0.39, "asymmetry": 0.58}, "O": {"Vzz_1e21_V_per_m2": null}, "N1": {"Vzz_1e21_V_per_m2": 1.6, "asymmetry": 0.23, "Vzz_axis": "towards a neighbouring Zr", "isotope": "14N", "quadrupole_coupling_size_MHz": 0.789, "highest_NQR_line_MHz": 0.638}, "N2": {"Vzz_1e21_V_per_m2": -0.76, "asymmetry": 0.66, "Vzz_axis": "towards a neighbouring Zr", "isotope": "14N", "quadrupole_coupling_size_MHz": 0.373, "highest_NQR_line_MHz": 0.342}}}, "ground_state": {"method": "r²SCAN", "program": "dft", "energy_above_hull_meV_per_atom": 72, "magnetic_order": "none"}, "notes_on_the_results": {"notes": ["In 10²¹ V/m², Vzz comes out as −0.12 (asymmetry 0.27) at O. That isn't given as a value, since it changes much with the k-points.", "By Löwdin's projections, N1's p orbital along the axis of Vzz holds 1.38 electrons, and the two across it 1.42 each on average; N2's p orbital along the axis of Vzz holds 1.42 electrons, and the two across it 1.41 each on average. These counts move charge from anions to cations, so they compare only between sites with like neighbours, and to about 0.03 electron. In our tests an imbalance of under 0.2 electron followed the gradient poorly.", "At Zr1, Zr2 and C, a coarser mesh of k-points may change the gradient by up to a quarter, or by 0.04 × 10²¹ V/m² where it is small."]}, "run_times": {"this_property": ["r²SCAN single point with electric field gradients, 2 runs (12 atoms): 11 s (600 k-points) and 17 s (1,452 k-points) on 16 vCPUs (AMD EPYC).", "r²SCAN single point (12 atoms, 600 k-points): 16 s on 16 vCPUs (AMD EPYC).", "Together these used 12 vCPU-minutes."]}}